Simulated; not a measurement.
{"formula": "Ba2Hf3O8", "space_group": "C2/m", "property": "Seebeck coefficient against doping and temperature", "of": {"carriers": "holes"}, "method": {"name": "Boltzmann equation at a constant relaxation time, on HSE06's bands with spin–orbit coupling, as our own script fitted them to its levels and r²SCAN's", "program": "The DFT code and BoltzTraP2 26.3.1", "known_error": "In our only tests with gaps over 1 eV in r²SCAN, on three oxides and TiCoSb, whose gaps reach 2.2 eV, it fell short of all 14 measured coefficients, typically by a third."}, "notes": ["BoltzTraP2 interpolated the bands from 369 k-points that symmetry leaves distinct, and misses further points near the edges by about 1 meV.", "Each mass is that of one parabolic band with as many holes and the same conductivity or Seebeck coefficient.", "The values without an axis are for grains of all orientations side by side. In so low a symmetry the axes are the conductivity's principal ones, which are found anew at each doping and temperature.", "While one sign of carrier conducts, the coefficient depends on how the relaxation time changes with energy, and not on its length. The second set of values has scattering in proportion to the density of states, which in doped crystals missed measurements by more, nearly always falling short, and sometimes had the wrong sign.", "Doping only moves the Fermi level in the static crystal's bands, which is crude at 10²¹ per cm³. Phonon drag and polarons are left out, and whether the crystal can be so doped or so heated isn't calculated.", "The remaining notes are on the crystal's structure and ground state.", "The gap in r²SCAN is typically 20 to 30% too narrow, by our tests."], "caution": "Some of these results are doubtful; see the notes after them.", "values": {"net_doping_per_cm3": [1e+18, 1e+19, 1e+20, 1e+21], "seebeck_coefficient_microvolt_per_K": {"300 K": [761, 563, 365, 172], "600 K": [818, 619, 421, 222], "900 K": [846, 648, 449, 250]}, "seebeck_coefficient_with_scattering_by_density_of_states_microvolt_per_K": {"300 K": [703, 505, 311, 141], "600 K": [789, 591, 393, 199], "900 K": [825, 627, 429, 231]}, "seebeck_coefficient_by_axis_microvolt_per_K": {"best conducting": {"300 K": [750, 552, 355, 177], "600 K": [817, 619, 420, 220], "900 K": [839, 641, 442, 242]}, "second": {"300 K": [776, 578, 379, 166], "600 K": [816, 617, 419, 222], "900 K": [844, 646, 447, 248]}, "third": {"300 K": [749, 551, 354, 172], "600 K": [829, 631, 433, 238], "900 K": [878, 680, 482, 286]}}, "conductivity_over_relaxation_time_1e18_per_ohm_m_s": {"300 K": [0.0083, 0.083, 0.82, 7.8], "600 K": [0.0065, 0.065, 0.65, 6.2], "900 K": [0.0052, 0.052, 0.52, 4.9]}, "conductivity_over_relaxation_time_by_axis_1e18_per_ohm_m_s": {"best conducting": {"300 K": [0.011, 0.11, 1.1, 11], "600 K": [0.0089, 0.089, 0.89, 8.5], "900 K": [0.0069, 0.069, 0.69, 6.6]}, "second": {"300 K": [0.011, 0.11, 1.1, 10], "600 K": [0.0085, 0.085, 0.85, 8.0], "900 K": [0.0067, 0.067, 0.67, 6.4]}, "third": {"300 K": [0.0027, 0.027, 0.27, 2.4], "600 K": [0.0021, 0.021, 0.21, 2.0], "900 K": [0.0019, 0.019, 0.19, 1.8]}}, "fermi_level_below_the_valence_band_top_eV": {"300 K": [-0.16, -0.1, -0.04, 0.03], "600 K": [-0.38, -0.27, -0.15, -0.02], "900 K": [-0.62, -0.44, -0.27, -0.08]}, "conductivity_mass_in_electron_masses": {"300 K": [3.4, 3.4, 3.4, 3.6], "600 K": [4.3, 4.3, 4.4, 4.6], "900 K": [5.4, 5.4, 5.5, 5.7]}, "seebeck_mass_in_electron_masses": {"300 K": [7.9, 7.9, 7.9, 7.5], "600 K": [6.2, 6.2, 6.1, 5.8], "900 K": [5.1, 5.1, 5.1, 4.9]}, "highest_power_factor_over_relaxation_time_1e10_W_per_m_K2_s": {"300 K": 23, "600 K": 31, "900 K": 31}, "doping_at_that_power_factor_per_cm3": {"300 K": 1e+21, "600 K": 1e+21, "900 K": 1e+21}, "seebeck_coefficient_at_that_power_factor_microvolt_per_K": {"300 K": 175, "600 K": 222, "900 K": 250}, "gap_of_these_bands_eV": 5.7}, "structure": {"cell": {"a": 12.556, "b": 6.561, "c": 5.521, "beta": 110.33}, "sites": [["Ba", "4i", 0.2811, 0, 0.8343], ["Hf", "2a", 0, 0, 0], ["Hf", "4h", 0, 0.2616, 0.5], ["O", "4i", 0.0907, 0, 0.402], ["O", "4i", 0.3995, 0, 0.5268], ["O", "8j", 0.0947, 0.2153, 0.8855]], "relaxed_in": "r²SCAN", "starting_structure": "a calculated one from the Alexandria database"}, "ground_state": {"method": "r²SCAN", "program": "dft", "energy_above_hull_meV_per_atom": 104, "magnetic_order": "none"}, "notes_on_the_results": {"notes": ["The bands are r²SCAN's, corrected by a fit to HSE06's own levels at 39 k-points. Near the edges the fit misses a point that is left out of it by about 4 meV, on average.", "The bands have a gap of 5.70 eV, against a gap of 4.68 eV in r²SCAN with spin–orbit coupling.", "Within 0.3 eV of their top, the valence bands have maxima at a point near k = (0, 0.42, 0) (2 valleys), at the zone-boundary point k = (0.5, 0.5, −0.5) (2 valleys, 0.10 eV lower), at a point near k = (1.14, 0, −0.33) (2 valleys, 0.20 eV lower), at a point near k = (0.72, 0.25, −0.42) (4 valleys, 0.27 eV lower) and further off at other points. Here k is in the reciprocal axes of the conventional cell. Valleys with a barrier of under 15 meV between them count as one.", "The highest power factor is sought among the dopings of 10¹⁷ to 10²¹ per cm³ that give the coefficient the carriers' own sign, and leave the Fermi level within 0.5 eV of the gap. At 600 and 900 K it is still rising at one of those limits."]}, "run_times": {"this_property": ["r²SCAN+SOC single point with band energies, 7 runs (13 atoms, 48 k-points): from 15 s (bands at 9 k-points) to 41 s (bands at 99 k-points) on 16 vCPUs (AMD EPYC), summing to 3.3 min.", "Gaussian-process model of a hybrid's correction to the bands, 3 runs: 2 to 4 s each on 4 vCPUs (AMD EPYC), summing to 9 s.", "HSE06+SOC single point with band energies, 3 runs (13 atoms, 24 k-points, light settings): from 79 s (bands at 9 k-points) to 1.8 min (bands at 12 k-points) on 16 vCPUs (AMD EPYC), summing to 4.5 min.", "BoltzTraP2, band interpolation and Boltzmann transport (13 atoms, 13 bands, 369 irreducible k-points): 6 s on 4 vCPUs (AMD EPYC).", "BoltzTraP2, band interpolation and search for valleys (13 atoms, 13 bands, 369 irreducible k-points): 3 s on 4 vCPUs (Intel Xeon).", "Together these used 2.1 vCPU-hours."]}}